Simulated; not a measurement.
{"formula": "Sb", "space_group": "Im-3m", "property": "Mössbauer parameters", "of": {"nucleus": "121Sb"}, "method": {"name": "r²SCAN+rVV10", "program": "dft", "known_error": "In our tests its isomer shifts missed 16 measured ones by 0.5 mm/s on average, and its quadrupole couplings missed 83 measured ones of various elements, three of them Sb's, by 10% in the median."}, "notes": ["The parameters are for atoms at rest. Velocities are for the γ ray of 37.13 keV.", "The isomer shift is against InSb, from the density at the nucleus by a straight line that is fitted to the measured shifts of 16 sites. In our tests that line put InSb itself at +0.47 mm/s, and not at zero. How well it ranks similar crystals hasn't been tested.", "The values leave out spin–orbit coupling."], "caution": "The crystal's structure or ground state is in some doubt; see the notes after the results.", "structure": {"cell": {"a": 3.757}, "sites": [["Sb", "2a", 0, 0, 0]], "relaxed_in": "r²SCAN+rVV10", "starting_structure": "a calculated one from the Materials Project"}, "values": {"sites": {"Sb": {"isomer_shift_mm_per_s": -3.86, "quadrupole_coupling_mm_per_s": 0}}}, "ground_state": {"method": "r²SCAN+rVV10", "program": "dft", "energy_above_hull_meV_per_atom": 319, "magnetic_order": "none"}, "notes_on_the_results": {"notes": ["By Löwdin's projections, Sb's valence shell holds 1.87 s and 3.07 p electrons. These counts move charge from anions to cations, so they compare only between sites with like neighbours, and to about 0.03 electron. In a few test crystals an s electron was worth about −19 mm/s of shift, and a p electron +1.", "The remaining notes are on the crystal's structure and ground state.", "Another structure of this formula, a measured one (COD 9009655) in space group R-3m, whose strongest bonds, judged by their lengths, form layers, lies 319 meV per atom below the crystal."]}, "run_times": {"this_property": ["r²SCAN+rVV10 single point with electric field gradients, 2 runs (1 atom): 5 s (25×25×25 k-mesh) and 7 s (34×34×34 k-mesh) on 4 vCPUs (AMD EPYC).", "r²SCAN+rVV10 single point (1 atom, 20×20×20 k-mesh): 4 s on 4 vCPUs (AMD EPYC).", "Together these used 64 vCPU-seconds."]}}